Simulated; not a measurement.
{"formula": "Co2RhIr2", "space_group": "P-3m1", "property": "magnetic moments under pressure", "method": {"name": "r²SCAN, from cells of slightly less and more volume with the shape and atoms relaxed, at 0 K", "program": "dft", "known_error": "In our tests of r²SCAN on three strongly magnetic metals, the net moment's fall with pressure was within 12% of the measured one in two of them, but three times too small in YFe₂, and in 29 crystals whose d ln m/d ln V was 1 or more, another meta-GGA found no magnetic order in half, and typically differed by a factor of two in the rest."}, "notes": ["The values leave out spin–orbit coupling.", "The remaining notes are on the crystal's structure and ground state.", "r²SCAN puts the magnetic metals Cr, Fe and Co too low in energy beside many of their compounds, so one that has been made can seem unstable, most of all where that element is among its competing phases.", "r²SCAN can give a metal moments that are too large, or that the real one lacks, and can choose the wrong order."], "caution": "The crystal's structure or ground state is in some doubt; see the notes after the results.", "values": {"log_moment_slope_with_log_volume": 0.75, "hydrostatic_bulk_modulus_GPa": 284}, "structure": {"cell": {"a": 2.662, "c": 10.546}, "sites": [["Co", "2d", "1/3", "2/3", 0.4109], ["Rh", "1a", 0, 0, 0], ["Ir", "2d", "1/3", "2/3", 0.7872]], "relaxed_in": "r²SCAN", "starting_structure": "a calculated one from the Alexandria database"}, "ground_state": {"method": "r²SCAN", "program": "dft", "energy_above_hull_meV_per_atom": 45, "magnetic_order": "ferromagnetic", "kind_of_order_is_decided_in_this_method": false}, "notes_on_the_results": {"notes": ["With 2% less and more volume (steps of 0.02 in ln V), and the shape and atoms relaxed, in the same magnetic order, the pressure changes by +5.97 and −5.41 GPa, which is a bulk modulus of 284 GPa. Each 1% of volume changes a by 0.31% and c by 0.37%.", "The integral of the spin density's size, which is 0.98 μB per atom, changes by −1.54% when squeezed and by +1.47% when stretched, so d ln m/d ln V is 0.75. The net moment changes by −0.067 and +0.066 μB per formula unit.", "The remaining notes are on the crystal's structure and ground state.", "The magnetic order is undecided, since the lowest states are too close to rank with confidence."]}, "run_times": {"this_property": ["r²SCAN relaxation in a fixed cell, 5 runs (5 atoms, 1,805 k-points, spin-polarised): from 12 s (1 step) to 18 s (4 steps) on 16 vCPUs, summing to 77 s."]}}